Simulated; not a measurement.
{"formula": "BaLa2In2S7", "space_group": "Pbam", "property": "relaxed structure and ground state", "method": {"name": "revPBE", "program": "dft", "in_general": "The crystal is relaxed with density functional theory in a plane-wave PAW code, using revPBE, a GGA functional, with spin. DFT starts from a learned potential's guess (PET-MAD or PET-OMat) where that lies near the starting structure, and from the starting structure too where the guess goes far. A few collinear magnetic orders are tried wherever a moment survives, and the relaxation keeps the starting symmetry unless such an order lowers it. All this is at 0 K, for perfectly ordered crystals, without zero-point energy, spin–orbit coupling, a Hubbard U or long-range dispersion forces."}, "structure": {"cell": {"a": 11.852, "b": 12.68, "c": 4.123}, "sites": [["Ba", "2a", 0, 0, 0], ["La", "4g", 0.1185, 0.3559, 0], ["In", "4h", 0.2089, 0.6218, 0.5], ["S", "2d", 0, 0.5, 0.5], ["S", "4g", 0.1391, 0.7141, 0], ["S", "4h", 0.087, 0.196, 0.5], ["S", "4h", 0.2149, 0.9381, 0.5]], "relaxed_in": "revPBE", "starting_structure": "a calculated one from the Open Quantum Materials Database", "before_relaxation": {"space_group": "Pbam", "cell": {"a": 11.69, "b": 12.489, "c": 4.09}, "sites": [["Ba", "2a", 0, 0, 0], ["La", "4g", 0.1188, 0.3562, 0], ["In", "4h", 0.2098, 0.622, 0.5], ["S", "2d", 0, 0.5, 0.5], ["S", "4g", 0.1402, 0.7166, 0], ["S", "4h", 0.0841, 0.1959, 0.5], ["S", "4h", 0.2139, 0.9366, 0.5]]}}, "values": {"volume_Å3_per_atom": 25.82, "density_g_per_cm3": 4.66, "formation_energy_eV_per_atom": -1.489, "band_gap_eV": 1.42, "least_direct_gap_eV": 1.42, "magnetic_order": "none"}, "notes_on_the_results": {"notes": ["Relaxed BaLa₂In₂S₇: space group Pbam, 24 atoms in the primitive cell, 25.82 Å³ per atom, 4.66 g/cm³", "Neighbours: Ba has 10 S (4 at 3.37, 4 at 3.39 and 2 at 3.98 Å). La has 8 S at 2.92 to 3.39 Å. In has 5 S (4 at 2.50 to 2.60 and 1 at 2.92 Å). S1 has 2 In at 2.92 Å and 4 La at 3.09 Å. S2 has 2 In at 2.51 Å (110° apart), 2 La at 3.18 and 3.39 Å and 1 Ba at 3.98 Å. S3 and S4 have 1 In at 2.50 to 2.60 Å, 2 La at 2.92 to 3.04 Å and 2 Ba at 3.37 to 3.39 Å.", "Formation energy: −1.489 eV per atom, from bcc Ba (space group Im-3m), double hcp La (space group P6_3/mmc), tetragonal In (space group I4/mmm) and orthorhombic S₈ (space group Fddd).", "Magnetism: no moments survive from a start with parallel spins.", "Band gap (revPBE): 1.42 eV, direct, at Γ."]}, "run_times": {"this_calculation": ["The learned potential PET-MAD, first guess at the structure, which DFT may not use (24 atoms): 12 s on 4 vCPUs (AMD EPYC).", "revPBE single point, 2 runs (24 atoms): 22 s (84 k-points) and 34 s (20 k-points, spin-polarised) on 4 vCPUs.", "revPBE relaxation (24 atoms, 20 k-points, 8 steps): 51 s on 4 vCPUs (Intel Xeon).", "revPBE single point with band energies (24 atoms, 20 k-points, bands at 54 k-points): 10 s on 16 vCPUs (AMD EPYC).", "revPBE single point with band energies (24 atoms, 20 k-points, bands at 4 k-points): 14 s on 4 vCPUs (Intel Xeon).", "Together these used 12 vCPU-minutes."]}}